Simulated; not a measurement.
{"material": "amorphous SiO₂/largely crystalline HfO₂ with an oxide layer of 75% Mg and 25% Y", "family": "dipole layers between amorphous silica and largely crystalline hafnia", "design": {"dopant": "Mg", "codopant": "Y", "share": 25}, "added_cations_1e14_per_cm2": {"Mg": 5.44, "Y": 1.81}, "method": "Learned potentials made this structure. NEP89 quenched the two films, and PET-MAD relaxed them, and then, with every mass set to 25 u, melted the middle of the stack at 5000 K, held it at 3200 K for 4.5 ps, cooled it to 1400 K in 9 ps and then to 100 K, and relaxed it. r²SCAN at 500 eV (PAW, Γ point, dipole correction) then relaxed it for up to 12 steps, towards 0.12 eV/Å. Atoms tagged 0 stayed where the potentials put them, and those tagged 2 moved as one body. The undoped stacks' and crystalline oxides' values were calculated beforehand in the DFT code, with the same PAW files. A threshold shift is the vacuum step of a blank, which is the same stack with a layer of HfO₂, less this stack's.", "check_against_measurements": "This method missed its check: for six elements, differences between mean shifts were 0.32 V off, where 0.25 was allowed and predicting no change gives 0.44. That supports a large change's direction, and not its size. The other quantities are unchecked. Measured with Y alone, in other stacks: −0.14 V for 0.1 nm of its oxide, and −0.22 V for 0.7 nm (Zheng et al., IEEE Transactions on Electron Devices, 2022).", "limits": "There is no silicon channel, gate metal or fixed charge, and the layer was put at the interface by hand. The potentials have no explicit long-range electrostatics. PET-MAD's energies favour large dipoles more than r²SCAN's do, so it probably exaggerates differences between layers. The slab's free faces can set its gap. The melt's height is fixed by an assumed volume for each oxide, which the added thickness mostly repeats.", "note": "This is one small glass. Its step scatters from glass to glass by 0.6 to 1.2 V, depending on the layer, so only the mean of many is a prediction. A state's shares are as the DFT code divides it among the atoms, and another division would give other shares.", "zero_of_the_shifts": "The blank only adds HfO₂ to HfO₂, which should shift nothing, yet its vacuum step lies 0.26 ± 0.05 V from that of the stack with no layer, for an unknown cause. So the zero of these shifts is unsure by about that much, and those from the blank were mostly more negative than the measured ones.", "threshold_shift_of_all_cells_V": {"mean": -0.3, "standard_error": 0.068, "cells": 128, "mean_from_the_stack_with_no_layer": -0.035}, "r2SCAN": {"vacuum_step_hafnia_less_silica_eV": -0.34, "slab_gap_eV": 4.411, "highest_filled_state_shares": {"O": 0.95, "Si": 0.01, "Hf": 0.03, "Y": 0.01, "Mg": 0.0}, "lowest_empty_state_shares": {"O": 0.65, "Si": 0.27, "Hf": 0.04, "Y": 0.0, "Mg": 0.04}, "threshold_shift_V": -1.482, "largest_force_left_eV_per_angstrom": 0.114, "dopants": {"Mg": {"effective_coordination_number": 4.3, "oxygen_bond_angstrom": 2.048, "share_of_its_oxygens_on_Si": 0.43, "share_of_its_oxygens_on_Hf": 0.65}, "Y": {"effective_coordination_number": 5.02, "oxygen_bond_angstrom": 2.244, "share_of_its_oxygens_on_Si": 0.36, "share_of_its_oxygens_on_Hf": 0.73}}, "Si_O_Si_bridges": 42, "oxygens_on_one_Si": 12, "O_O_bonds": 0}, "structure_from_the_learned_potentials": {"cell_angstrom": [10.5, 10.5, 28.0], "elements": "O O Si O O O O O O Si Si Si Si O O Si O Si O O O Si Si O O Si O O Si O O O O Si O Si Si O O Si O O O O O O O O Si O O O Si O O O O Si Si Si Si O Si Si O O O O O Si O O Hf O O Hf O Hf Hf O O O Hf Hf O O Hf O Hf O Hf O O O Hf O Hf O O O O O Hf O O O O O O O O O O O O O O O O Hf O O Hf Hf O O O Hf O O Hf Hf O O O Hf O O Hf Hf O Hf Hf Hf Y O O Mg O Mg O Mg Y O O O Mg O Mg O Mg", "tags": "11001001010010001110111011101010100111100110100101100101011000010011101021212121212121112222221211111221222211121111211111121122221122221221212211111111111111111", "positions_angstrom": [[1.422, 4.164, 14.926], [4.026, 8.252, 9.691], [0.344, 5.976, 6.056], [9.718, 9.804, 5.244], [6.23, 3.59, 10.586], [4.152, 6.838, 7.742], [7.251, 0.693, 5.128], [0.6, 3.461, 11.92], [0.529, 8.757, 7.363], [5.96, 9.828, 10.907], [0.458, 9.596, 8.735], [3.5, 6.407, 6.316], [5.504, 6.672, 11.118], [6.832, 5.11, 6.606], [0.654, 3.058, 7.787], [5.507, 4.121, 6.474], [6.968, 10.353, 9.67], [0.607, 5.342, 14.227], [4.105, 5.209, 14.149], [6.113, 8.684, 7.748], [1.99, 2.406, 10.005], [5.983, 4.49, 9.239], [3.224, 5.437, 12.804], [4.323, 5.068, 5.859], [2.893, 9.033, 12.101], [3.243, 9.414, 13.662], [4.216, 6.638, 12.135], [5.189, 3.599, 7.982], [0.72, 2.074, 9.054], [5.562, 2.706, 5.602], [6.92, 3.748, 13.33], [8.28, 10.356, 7.332], [6.703, 5.872, 11.887], [6.818, 10.139, 8.015], [4.544, 0.043, 5.212], [2.134, 2.94, 11.57], [6.126, 10.113, 13.795], [6.695, 6.071, 15.273], [9.723, 9.378, 9.706], [5.759, 1.071, 5.766], [3.595, 9.379, 7.363], [6.087, 8.208, 11.038], [7.48, 5.199, 8.924], [9.48, 6.137, 6.985], [3.146, 4.22, 11.709], [8.721, 3.647, 7.336], [3.735, 7.748, 5.354], [1.834, 9.513, 9.713], [0.486, 8.895, 5.729], [9.849, 2.137, 9.994], [1.678, 5.909, 13.045], [1.92, 6.02, 6.533], [4.563, 8.34, 8.167], [9.171, 1.5, 12.278], [1.916, 9.595, 5.284], [5.17, 5.799, 9.794], [0.292, 7.362, 5.159], [3.184, 9.37, 10.547], [7.096, 4.276, 11.832], [8.717, 0.44, 5.86], [3.476, 9.358, 5.734], [0.119, 4.393, 5.577], [10.071, 3.192, 6.571], [9.676, 2.842, 11.508], [9.642, 1.796, 5.859], [0.574, 0.648, 8.359], [4.473, 10.435, 10.64], [9.478, 9.547, 14.508], [7.018, 0.494, 14.838], [8.234, 5.179, 7.473], [9.565, 4.829, 14.008], [5.866, 0.78, 7.362], [6.67, 5.867, 21.345], [8.168, 2.435, 18.069], [4.921, 6.981, 21.054], [4.721, 4.363, 18.764], [6.669, 4.494, 22.817], [6.677, 1.418, 17.081], [1.423, 3.204, 22.445], [8.458, 5.199, 16.98], [3.172, 4.494, 22.816], [6.684, 0.238, 19.121], [8.421, 8.454, 22.441], [3.465, 1.582, 17.592], [1.424, 9.709, 20.858], [8.344, 7.886, 17.031], [8.626, 4.266, 18.724], [4.803, 5.325, 17.022], [3.17, 5.867, 21.342], [3.17, 9.744, 22.817], [10.171, 0.621, 21.341], [10.171, 4.497, 22.818], [3.171, 2.054, 22.872], [6.671, 7.303, 22.87], [1.397, 9.618, 18.661], [1.422, 4.458, 20.861], [9.988, 1.54, 17.416], [10.088, 5.637, 19.238], [6.671, 3.088, 15.879], [5.23, 7.973, 17.012], [3.119, 8.477, 18.553], [8.419, 4.459, 20.862], [8.421, 3.203, 22.444], [10.231, 8.412, 18.882], [10.171, 2.055, 22.869], [3.17, 7.303, 22.867], [4.921, 1.732, 21.054], [10.171, 7.306, 22.869], [5.309, 2.554, 18.14], [1.498, 0.846, 17.262], [2.913, 3.292, 18.502], [8.419, 9.708, 20.857], [4.533, 10.383, 13.756], [10.145, 0.416, 19.166], [1.146, 8.676, 16.762], [3.209, 0.377, 19.251], [8.42, 6.983, 21.053], [3.224, 5.699, 19.269], [6.692, 5.302, 19.029], [6.703, 6.657, 17.348], [8.381, 0.06, 17.077], [10.496, 3.307, 18.23], [0.664, 8.711, 14.895], [6.671, 0.618, 21.344], [4.97, 0.188, 17.13], [3.581, 2.384, 15.766], [10.17, 9.747, 22.81], [1.422, 8.454, 22.441], [4.921, 9.705, 20.86], [1.422, 1.735, 21.054], [8.408, 9.31, 18.759], [1.436, 4.675, 18.738], [4.922, 4.456, 20.859], [6.672, 2.053, 22.87], [6.672, 9.744, 22.816], [4.922, 8.451, 22.443], [1.918, 10.165, 14.24], [8.421, 1.734, 21.053], [3.171, 0.618, 21.345], [7.859, 4.51, 15.012], [1.421, 6.983, 21.052], [5.039, 9.33, 18.683], [10.17, 5.869, 21.345], [4.922, 3.202, 22.443], [1.727, 2.066, 14.679], [10.026, 1.836, 15.429], [2.465, 1.842, 12.651], [8.87, 0.312, 10.608], [6.428, 8.589, 14.204], [5.251, 6.966, 14.219], [0.323, 6.779, 14.993], [8.898, 0.921, 14.139], [3.15, 7.136, 16.834], [8.637, 4.046, 11.385], [6.668, 10.442, 12.235], [1.393, 5.951, 17.302], [7.896, 9.112, 15.553], [6.726, 8.116, 19.003], [10.182, 6.964, 17.455], [3.372, 8.07, 14.592], [4.799, 3.915, 15.458]]}, "structure_after_r2SCAN": {"cell_angstrom": [10.5, 10.5, 28.0], "elements": "O O Si O O O O O O Si Si Si Si O O Si O Si O O O Si Si O O Si O O Si O O O O Si O Si Si O O Si O O O O O O O O Si O O O Si O O O O Si Si Si Si O Si Si O O O O O Si O O Hf O O Hf O Hf Hf O O O Hf Hf O O Hf O Hf O Hf O O O Hf O Hf O O O O O Hf O O O O O O O O O O O O O O O O Hf O O Hf Hf O O O Hf O O Hf Hf O O O Hf O O Hf Hf O Hf Hf Hf Y O O Mg O Mg O Mg Y O O O Mg O Mg O Mg", "tags": "11001001010010001110111011101010100111100110100101100101011000010011101021212121212121112222221211111221222211121111211111121122221122221221212211111111111111111", "positions_angstrom": [[1.492, 3.856, 14.757], [4.015, 8.237, 9.67], [0.344, 5.976, 6.056], [9.718, 9.804, 5.244], [6.219, 3.509, 10.52], [4.152, 6.838, 7.742], [7.251, 0.693, 5.128], [0.617, 3.372, 11.903], [0.529, 8.757, 7.363], [5.958, 9.733, 10.896], [0.458, 9.596, 8.735], [3.5, 6.407, 6.316], [5.501, 6.57, 11.141], [6.832, 5.11, 6.606], [0.654, 3.058, 7.787], [5.507, 4.121, 6.474], [6.958, 10.302, 9.665], [0.588, 5.025, 14.178], [4.073, 5.089, 14.227], [6.113, 8.684, 7.748], [2.01, 2.406, 9.962], [5.983, 4.468, 9.225], [3.22, 5.329, 12.863], [4.323, 5.068, 5.859], [2.918, 8.866, 12.055], [3.287, 9.193, 13.62], [4.232, 6.49, 12.168], [5.189, 3.599, 7.982], [0.72, 2.07, 9.052], [5.562, 2.706, 5.602], [6.808, 3.565, 13.248], [8.28, 10.356, 7.332], [6.723, 5.759, 11.849], [6.818, 10.139, 8.015], [4.544, 0.043, 5.212], [2.143, 2.833, 11.557], [6.208, 9.85, 13.75], [6.792, 5.75, 15.164], [9.715, 9.346, 9.681], [5.759, 1.071, 5.766], [3.595, 9.379, 7.363], [6.059, 8.111, 11.02], [7.478, 5.196, 8.921], [9.48, 6.137, 6.985], [3.154, 4.095, 11.791], [8.721, 3.647, 7.336], [3.735, 7.748, 5.354], [1.831, 9.514, 9.716], [0.486, 8.895, 5.729], [9.857, 2.091, 9.995], [1.658, 5.814, 13.088], [1.92, 6.02, 6.533], [4.563, 8.34, 8.167], [9.207, 1.38, 12.272], [1.916, 9.595, 5.284], [5.147, 5.75, 9.79], [0.292, 7.362, 5.159], [3.182, 9.337, 10.541], [7.066, 4.153, 11.791], [8.717, 0.44, 5.86], [3.476, 9.358, 5.734], [0.119, 4.393, 5.577], [10.071, 3.192, 6.571], [9.684, 2.751, 11.532], [9.642, 1.796, 5.859], [0.574, 0.648, 8.359], [4.484, 10.384, 10.671], [9.638, 9.167, 14.361], [7.138, 0.187, 14.778], [8.234, 5.179, 7.473], [9.589, 4.43, 13.896], [5.866, 0.78, 7.362], [6.772, 5.354, 21.182], [8.258, 1.984, 17.925], [5.023, 6.467, 20.891], [4.818, 3.876, 18.62], [6.77, 3.981, 22.654], [6.773, 0.99, 16.937], [1.524, 2.69, 22.282], [8.522, 4.778, 16.859], [3.273, 3.981, 22.653], [6.779, -0.236, 18.947], [8.523, 7.94, 22.278], [3.552, 1.125, 17.419], [1.525, 9.196, 20.696], [8.418, 7.452, 16.895], [8.724, 3.805, 18.585], [4.924, 4.876, 16.909], [3.271, 5.354, 21.18], [3.272, 9.231, 22.654], [10.273, 0.107, 21.178], [10.272, 3.984, 22.655], [3.273, 1.54, 22.709], [6.773, 6.79, 22.707], [1.492, 9.139, 18.495], [1.524, 3.945, 20.699], [10.08, 1.076, 17.295], [10.189, 5.156, 19.086], [6.729, 2.709, 15.756], [5.308, 7.528, 16.795], [3.208, 7.993, 18.396], [8.521, 3.945, 20.7], [8.523, 2.69, 22.282], [10.338, 7.923, 18.686], [10.273, 1.542, 22.706], [3.272, 6.79, 22.705], [5.023, 1.219, 20.892], [10.273, 6.793, 22.706], [5.388, 2.076, 17.996], [1.585, 0.408, 17.136], [3.003, 2.815, 18.36], [8.521, 9.195, 20.694], [4.613, 10.112, 13.724], [10.231, -0.082, 19.018], [1.25, 8.266, 16.583], [3.343, -0.117, 19.072], [8.522, 6.47, 20.891], [3.318, 5.223, 19.098], [6.789, 4.831, 18.909], [6.787, 6.228, 17.255], [8.499, -0.394, 16.924], [10.584, 2.839, 18.098], [0.816, 8.278, 14.727], [6.772, 0.104, 21.182], [5.069, -0.257, 16.936], [3.64, 2.021, 15.629], [10.272, 9.233, 22.648], [1.524, 7.94, 22.278], [5.022, 9.192, 20.697], [1.524, 1.222, 20.892], [8.515, 8.836, 18.595], [1.527, 4.201, 18.588], [5.024, 3.943, 20.697], [6.773, 1.54, 22.708], [6.773, 9.231, 22.653], [5.023, 7.938, 22.281], [1.958, 9.923, 14.186], [8.522, 1.221, 20.891], [3.272, 0.104, 21.183], [7.886, 4.148, 14.927], [1.522, 6.47, 20.89], [5.111, 8.892, 18.502], [10.272, 5.356, 21.183], [5.024, 2.689, 22.28], [1.763, 1.74, 14.584], [10.114, 1.478, 15.336], [2.447, 1.625, 12.521], [8.861, 0.248, 10.608], [6.523, 8.317, 14.09], [5.32, 6.763, 14.3], [0.198, 6.381, 15.034], [9.024, 0.554, 14.059], [3.249, 6.609, 16.734], [8.611, 3.919, 11.374], [6.734, 10.281, 12.214], [1.479, 5.471, 17.143], [8.056, 8.676, 15.404], [6.787, 7.654, 18.843], [10.262, 6.493, 17.197], [3.346, 7.821, 14.505], [4.849, 3.559, 15.291]]}, "run_times": ["melt and quench of 2 cells with the learned potential PET-MAD, 64 runs (161 atoms): 2,203 to 5,291 s each on 4 vCPUs (AMD EPYC, Intel Xeon).", "r²SCAN relaxation, 128 runs (161 atoms): 107 to 1,640 s each on 16 vCPUs (AMD EPYC, Intel Xeon).", "HSE06 single point, 4 runs (161 atoms): 355 to 599 s each on 16 vCPUs (AMD EPYC)."]}